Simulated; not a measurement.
{"formula": "HfTa2Ga4", "space_group": "I4/mmm", "property": "optical response and colour of a metal", "method": {"name": "r²SCAN", "program": "dft", "known_error": "In our tests on 21 metals, its reflectance near 633 nm missed the measured one by 4 percentage points in the median, but by 19 to 28 in copper, TiN and AuAl₂, and in an earlier test by 38 in VN."}, "notes": ["The spectrum is that of independent particles, without local fields or spin–orbit coupling. The free electrons' damping isn't calculated, but taken as 0.1 eV. The transitions between bands are smeared by 0.1 eV, and their lifetimes, which would smooth peaks and dips, are left out.", "A reflectance is a flat surface's at normal incidence, and the colour is that of its mirror reflection in daylight. They and ε are means over polarisations. The film is free-standing and has that mean ε, and the sunlight is AM1.5G. The sphere is far smaller than the wavelength, and a value for a range is a mean over photon energy. The dip is the lowest clear local minimum from 390 to 750 nm, and its place is only rough.", "The lowest plasmon is taken as the first energy at which ε₁ rises through zero with an ε₂ under 2, or under 5 if that zero is sharp. The strongest peak of energy loss can lie far higher. Over 8 eV ε₁ often grazes zero, so the plasmon can be many eV wide, and another zero could have counted. Its energy hasn't been tested against measurement."], "values": {"unscreened_plasma_energy_of_free_electrons_eV": 2.82, "least_unscreened_plasma_energy_over_polarisations_eV": 2.66, "polarisation_of_plasmon_and_onset": "none, as they are those of the mean ε", "lowest_plasmon_eV": 17.26, "interband_onset_eV": null, "reflectance_percent": {"450 nm": 49, "550 nm": 47, "633 nm": 53, "650 nm": 53}, "permittivity_at_633_nm": {"ε1": 3.0, "ε2": 21}, "dip_in_reflectance": {"wavelength_nm": 510, "reflectance_percent": 45}, "interband_ε2": {"0.5 eV": 59, "0.75 eV": 50, "1 eV": 33, "1.25 eV": 30, "1.5 eV": 28, "2 eV": 21, "3 eV": 20, "5 eV": 13}, "colour_CIELAB": {"L*": 75, "a*": 6, "b*": 0, "C*": 6}, "sunlight_absorbed_by_an_opaque_piece_percent": 45, "daylight_through_a_10_nm_film_percent": 25, "width_of_hyperbolic_range_eV": 0.0, "absorption_of_a_small_sphere_in_water_um2_per_um3": {"400 to 700 nm": 12, "700 to 1350 nm": 4.5}, "mean_interband_ε2_from_800_to_2500_nm": 38}, "structure": {"cell": {"a": 6.541, "c": 5.489}, "sites": [["Hf", "2a", 0, 0, 0], ["Ta", "4d", 0, 0.5, 0.25], ["Ga", "8h", 0.304, 0.304, 0]], "relaxed_in": "r²SCAN", "starting_structure": "a guess, made by putting other elements into another crystal's structure, and relaxing or resizing it with learned potentials"}, "ground_state": {"method": "r²SCAN", "program": "dft", "energy_above_hull_meV_per_atom": 45, "magnetic_order": "none"}, "notes_on_the_results": {"notes": ["The free electrons' plasma energy is 2.82 eV (2.9 across c and 2.7 along c). The mean ε₁ first rises through zero at 0.35 eV, but with an ε₂ of 78 that is too damped to count as a plasmon. The lowest zero that is sharp, or has little loss, is the plasmon at 17.26 eV.", "Up to 8 eV, the mean ε₂ of the transitions between bands has a local peak of 21 at 2.9 eV. It is already over 1 at 0.3 eV, the lowest energy that is looked at, so no onset is given. A clear window, in which it stays under 1 just above the plasmon, is looked for only where the plasmon lies under 5 eV.", "At 633 nm, depending on the polarisation, it reflects 55% across c and 50% along c, a contrast of 6 points by the unrounded values.", "The absorption of a small sphere of it in water has no strong, clear peak between 0.5 and 5 eV, but rises to 39 μm² per μm³ by 5 eV. The sphere's plasmon needs ε₁ near −3.5 and a small ε₂.", "From 4.74 eV to 6.18 eV, ε₁ is negative for one polarisation and positive for another, and that is the widest of several such stretches. But to count as hyperbolic it has to be larger in size than ε₂ in both, and no such range is 0.05 eV wide. Within that stretch it comes nearest at 5.60 eV, where ε is 1.7 + 11i across c and −4.9 + 12i along c."]}, "run_times": {"this_property": ["r²SCAN single point with independent-particle optics (7 atoms, 8×8×8 k-mesh, 104 bands, k·p interpolation between the k-points): 55 s on 4 vCPUs (AMD EPYC)."]}}